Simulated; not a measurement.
{"formula": "SiO2", "space_group": "P3_221", "property": "elastic stiffness", "method": {"name": "r²SCAN, from the stresses under strains of about 1% with the atoms relaxed, at 0 K", "program": "dft", "known_error": "In our tests of r²SCAN on semiconductors and insulators without moments, the bulk modulus was typically 6% from the measured one (167 crystals), and the shear modulus 4%, mostly too high (57)."}, "notes": ["The constants are the independent ones, in Voigt's notation, with x along a and y in the plane of a and b.", "The first three moduli are a polycrystal's, as Hill's means of Reuss's and Voigt's bounds, and they give the sound speeds and the Debye temperature. The hydrostatic bulk modulus is a single crystal's, in the limit of zero pressure. The minimum conductivity is Cahill's estimate of what vibrations alone would carry in the same solid fully disordered, at high temperature, and isn't the crystal's.", "An elastically stable crystal can still have unstable vibrations.", "The remaining notes are on the crystal's structure and ground state.", "The gap in r²SCAN is typically 20 to 30% too narrow, by our tests."], "values": {"bulk_modulus_GPa": 38.0, "shear_modulus_GPa": 44.2, "young_modulus_GPa": 95.6, "poisson_ratio": 0.08, "elastically_stable": true, "elastic_constants_GPa": {"C11": 86.4, "C12": 8.5, "C13": 12.0, "C33": 106, "C44": 59.0, "C14": 18.2}, "density_g_per_cm3": 2.63, "hydrostatic_bulk_modulus_GPa": 37.8, "bulk_modulus_bounds_GPa": [37.8, 38.2], "shear_modulus_bounds_GPa": [40.6, 47.8], "universal_anisotropy_index": 0.9, "bulk_over_shear_modulus": 0.86, "young_moduli_along_x_y_z_GPa": [77.4, 77.4, 103], "linear_compressibilities_along_x_y_z_per_TPa": [9.62, 9.62, 7.23], "longitudinal_sound_speed_km_per_s": 6.07, "transverse_sound_speed_km_per_s": 4.1, "mean_sound_speed_km_per_s": 4.47, "debye_temperature_K": 572, "minimum_lattice_thermal_conductivity_W_per_m_K": 1.5}, "measured": ["The measured bulk modulus is 37.1 GPa, on a single crystal (quoted by Glinnemann et al., Zeitschrift für Kristallographie, 1992).", "The measured isotropic shear modulus is 44.1 GPa, a Voigt–Reuss–Hill average, at about room temperature, from the measured elastic constants, on single crystals (assessed by Pabst and Gregorová, Ceramics – Silikáty, 2013).", "The measured isotropic Young's modulus is 95.6 GPa, a Voigt–Reuss–Hill average, at about room temperature, from the measured elastic constants, on single crystals (assessed by Pabst and Gregorová, Ceramics – Silikáty, 2013).", "The measured isotropic Poisson's ratio is 0.084 ± 0.011, at room temperature, from the elastic constants, on single crystals (assessed by Pabst and Gregorová, Ceramics – Silikáty, 2013).", "The measured longitudinal speed of sound is 6.02 km/s, from the elastic constants, on a single crystal (quoted by Kieffer, Reviews of Geophysics and Space Physics, 1979).", "The measured transverse speed of sound is 4.05 km/s, from the elastic constants, on a single crystal (quoted by Kieffer, Reviews of Geophysics and Space Physics, 1979).", "The measured Debye temperature is 563 K, from the elastic constants, on a single crystal (Ledbetter et al., Journal of Applied Physics, 2008).", "The measured elastic constants are C₁₁ = 86.8 GPa, C₁₂ = 6.87 GPa, C₁₃ = 11.8 GPa, C₃₃ = 105.5 GPa, C₄₄ = 58.1 GPa and C₆₆ = 40 GPa, at 303 K, by resonant ultrasound spectroscopy, on single crystals (Ogi et al., Journal of Applied Physics, 2006).", "Crystals usually soften as they warm, so a modulus that is measured at room temperature tends to lie below the true one at 0 K.", "Measured: C11 87 GPa (quartz, single crystal, 298 K, adiabatic).", "Measured: C11 86.8 GPa (α quartz, single crystal).", "Measured: C11 86.74 GPa (quartz, single crystal, 298 K).", "Measured: C12 6.99 GPa (quartz, single crystal, constant electric field).", "Measured: C12 6.99 GPa (α-quartz, single crystal, 298 K).", "Measured: C13 11.91 GPa (quartz, trigonal, single crystal, 298 K).", "Measured: C13 11.91 GPa (quartz, single crystal, constant electric field).", "Measured: C33 105.75 GPa (quartz, trigonal, single crystal, 298 K).", "Measured: C33 105.3 GPa (α-quartz, single crystal).", "Measured: C33 107.2 GPa (alpha quartz, single crystal).", "Measured: C44 58.65 GPa (α-quartz, single crystal, 298 K, constant electric field).", "Measured: C44 57.94 GPa (α-quartz, single crystal, 298 K).", "Measured: C44 57.94 GPa (alpha quartz, single crystal).", "Measured: Debye temperature 572 K (α, calorimetric, from low-temperature specific heat).", "Measured: Debye temperature 572 K (alpha-quartz, single crystal, 298 K, from elastic constants).", "Measured: Debye temperature 558 K (α-quartz, low-temperature limit).", "Measured: Poisson's ratio 0.079 (295 K, Voigt-Reuss-Hill average of measured elastic constants).", "Measured: Poisson's ratio 0.08 (quartz, isotropic mean value for mineral).", "Measured: Young's modulus 75.8 GPa (quartz, single crystal, whisker, 2-10 micron).", "Measured: Young's modulus 76 GPa (quartz, single crystal, whisker, along whisker axis).", "Measured: bulk modulus 36.6 GPa (quartz).", "Measured: bulk modulus 38 GPa (α-quartz).", "Measured: bulk modulus 37 GPa (quartz, 298 K).", "Measured: density 2.649 g/cm³ (quartz, 298 K).", "Measured: density 2.6 g/cm³ (quartz, citrine variety).", "Measured: density 2.65 g/cm³ (β-quartz (low-temperature, trigonal), 298 K).", "Measured: longitudinal speed of sound 5.97 km/s (quartz, mean over crystal orientations).", "Measured: longitudinal speed of sound 6.048 km/s (295 K, Voigt-Reuss-Hill average of measured elastic constants).", "Measured: longitudinal speed of sound 6000 m/s (quartz, average over directions).", "Measured on SiO2 (C2/c): mean speed of sound 5.042 km/s (measured elastic constants).", "Measured: shear modulus 45 GPa (quartz).", "Measured: transverse speed of sound 3.94 km/s (α-quartz).", "Measured: transverse speed of sound 4.09 km/s (295 K, Voigt-Reuss-Hill average of measured elastic constants)."], "structure": {"cell": {"a": 4.922, "c": 5.417}, "sites": [["Si", "3a", 0.4692, 0, "2/3"], ["O", "6c", 0.1446, 0.7313, 0.5485]], "relaxed_in": "r²SCAN", "starting_structure": "a measured one from the Crystallography Open Database"}, "ground_state": {"method": "r²SCAN", "program": "dft", "energy_above_hull_meV_per_atom": 0, "magnetic_order": "none"}, "run_times": {"this_property": ["r²SCAN relaxation in a fixed cell for the elastic constants, 4 runs (9 atoms, 180 k-points): from 19 s (4 steps) to 28 s (6 steps) on 16 vCPUs (AMD EPYC), summing to 94 s.", "r²SCAN relaxation in a fixed cell for the elastic constants (9 atoms, 180 k-points, 4 steps): 25 s on 4 vCPUs (AMD EPYC).", "Together these used 27 vCPU-minutes."]}}